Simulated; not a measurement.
{"material": "Fd-3m Ti₂C(100) on F-43m NiMnSb(100)", "family": "joints between two conductors", "design": {"substrate": "NiMnSb", "film": "Ti2C", "fit": 1}, "method": "One abrupt interface between two stoichiometric slabs in vacuum, at 0 K, with the film strained to the substrate. Indices are on the axes of each space group's standard setting. Each crystal was relaxed beforehand in r²SCAN+rVV10 in VASP. The learned potential PET-MAD ranked its faces and endings, and with D3 chose the arrangement, and but for magnetic metals and some other magnets set the film's thinning and inner displacements and each slab's far face, which DFT holds as they are. r²SCAN+rVV10 in our DFT code (PAW, 480 eV, dipole correction) relaxed up to 6 Å on each side of the interface, and the same atoms of each slab alone, for up to three pairs of endings. The values are those of the pair with the highest work of separation less the cost of its two cuts, which is the potential's less what the bare slabs gain in DFT.", "check_against_measurements": {"summary": "The works were compared with published values for 30 pairs. The 6 pairs of solid elements, whose values rest on estimated surface energies, were 0.27 J/m² off (root mean square), but the 24 of a metal on a carbide, nitride or boride, mostly measured as liquid drops and then raised by 28% (the median by which the solid metals' calculated surface energies exceed their liquids' measured surface tensions), were 1.3 J/m² too high on average, and their differences hardly beat predicting none (1.15 against 1.26 J/m²). The work functions of 41 faces, nearly all of elements, were 0.31 eV off, and 0.11 eV too low on average. Works between other compounds, and the distance, are unchecked. About a fifth of the library was added after this comparison: most of its magnets, ordered alloys and semimetals, every crystal of over 24 atoms, and those with Pr, Nd or a noble gas.", "properties": {"work of separation": {"bar": "missed, with an error in a change of 1.18 J/m², against a bar of 0.45 and 1.44 for predicting no change", "least_change_taken_as_resolved": "1.45 J/m²"}, "contact potential": {"bar": "missed, with an error in a change of 0.41 eV, against a bar of 0.30 and 0.82 for predicting no change", "least_change_taken_as_resolved": "0.45 eV"}}}, "warnings": ["r²SCAN often makes a magnetic metal's moments too large, as it may NiMnSb's.", "Nothing tests how far the two crystals would react in time, or whether this interface could be grown. Other faces, endings or oxygen contents can give very different values."], "substrate": {"formula": "NiMnSb", "space_group": "F-43m", "lattice_lengths_A": [5.867, 5.867, 5.867], "face": "(100)", "cells_in_the_ending": 1, "outer_planes_before_relaxing": "Ni, MnSb at 1.5 Å, Ni at 2.9 Å", "on_the_relaxed_bare_face": "each element's outermost atom lies at a depth of 0.0 Å for Ni, 1.3 Å for Sb and 1.4 Å for Mn", "bare_work_function_eV": 3.89}, "film": {"formula": "Ti2C", "space_group": "Fd-3m", "lattice_lengths_A": [8.612, 8.612, 8.612], "face": "(100)", "cells_in_the_ending": 1, "outer_planes_before_relaxing": "Ti₄C₂, Ti₄C₂ at 2.2 Å", "on_the_relaxed_bare_face": "each element's outermost atom lies at a depth of 0.0 Å for C and 0.2 Å for Ti", "note": "The lattice lengths are the unstrained crystal's, and the bare levels the strained film's.", "bare_work_function_eV": 4.1}, "fit": "1 cell of Ti₂C(100) on 2 of NiMnSb(100), with [01-1] along [010], in 34.4 Å² and 60 atoms; the film is strained by −3.7% and −3.7% in the plane and +3.5% along its normal", "values": {"work_of_separation_J_per_m2": 3.65, "shortest_distance_across_A": 1.86, "contact_potential_eV": 0.21}, "standard_errors": {}, "definitions": {"work_of_separation_J_per_m2": "The energy to part the interface into two relaxed slabs, with the film still strained.", "shortest_distance_across_A": "The shortest distance between an atom of the substrate and one of the film.", "contact_potential_eV": "The film's work function less the substrate's, on the bare faces that join."}, "search": ["the learned potential PET-MAD, with D3's dispersion, relaxed 32 placings of 2 pairs of endings, and has a work of separation of 4.17 J/m² for this one", "NiMnSb ends, before relaxing and in one cell of its face, in Ni, MnSb at 1.5 Å, Ni at 2.9 Å", "Ti₂C ends, before relaxing and in one cell of its face, in Ti₄C₂, Ti₄C₂ at 2.2 Å", "the potential has no spin, and was given Ti in place of Mn", "in the search, magnetic NiMnSb kept its bulk's structure throughout"], "other_endings": ["in the same DFT with NiMnSb ending in MnSb, Ni at 1.5 Å, MnSb at 2.9 Å, which ranks 0.99 J/m² behind: contact potential −0.22 eV and work of separation 2.75 J/m², with a bare work function of 4.32 eV for NiMnSb and C–Mn nearest across (its joined cell's furthest atom, of C, moved 0.19 Å)"], "bonding": "shortest distance across 1.86 Å (C–Ni, the film's atom first); contacts within 1.17 times their covalent radii and 0.7 Å of both atoms' shortest: C–Ni 2.9 per nm² at 1.86 Å, Ti–Ni 11.6 per nm² at 2.48–2.60 Å, Ti–Sb 5.8 per nm² at 2.92–3.10 Å, Ti–Mn 5.8 per nm² at 3.00–3.17 Å", "magnetism": ["bulk NiMnSb is ferromagnetic, with 3.9 µB on Mn and 4.0 µB for each formula unit, which came lowest from 9 collinear starts in VASP's r²SCAN before it was relaxed, by 77 meV for each magnetic atom; longer and non-collinear orders weren't tried, and the real crystal's may differ", "in our DFT code's spheres, which differ from VASP's, its magnetic atoms nearest the interface have 3.8 µB on Mn, against 3.9 µB on Mn at the bare face; inside the slab they have 3.8 µB on Mn", "with spins started as in the bulk, the joined cell has 30.7 µB, and its parts 34.1"], "moments_of_the_structures_atoms_bohr_magnetons": [4.1, -0.09, 0.13, 3.84, -0.07, 0.18, 3.86, -0.06, 0.2, 3.83, -0.03, 0.27, 4.1, -0.09, 0.13, 3.85, -0.06, 0.19, 3.86, -0.06, 0.2, 3.85, -0.03, 0.17, -0.17, -0.17, 0.02, 0.02, -0.09, -0.09, 0.01, 0.01, -0.0, -0.0, -0.01, -0.01, 0.0, -0.0, -0.0, -0.0, -0.01, -0.01, -0.01, -0.01, 0.0, -0.0, -0.01, 0.0, 0.02, 0.01, -0.0, 0.0, -0.01, -0.02, -0.12, -0.0, 0.02, 0.0, -0.18, -0.04], "structure": {"cell_A": [[4.148, 4.148, 0.0], [-4.148, 4.148, 0.0], [0.0, 0.0, 38.4]], "symbols": "Mn Sb Ni Mn Sb Ni Mn Sb Ni Mn Sb Ni Mn Sb Ni Mn Sb Ni Mn Sb Ni Mn Sb Ni Ti Ti C C Ti Ti Ti Ti C C Ti Ti Ti Ti C C Ti Ti Ti Ti C C Ti Ti Ti Ti C C Ti Ti Ti Ti C C Ti Ti", "substrate_atoms": 24, "positions_from_the_learned_potential_A": [[0.0, 0.0, 7.65], [-2.07, 6.22, 7.65], [-0.0, 2.07, 9.12], [2.07, 2.07, 10.58], [0.0, 0.0, 10.58], [-2.07, 4.15, 12.05], [0.0, 0.0, 13.52], [-2.07, 6.22, 13.52], [-0.0, 2.07, 14.98], [2.07, 2.07, 16.45], [0.0, 0.0, 16.45], [-2.07, 4.15, 17.92], [-0.0, 4.15, 7.65], [-2.07, 2.07, 7.65], [0.0, 6.22, 9.12], [2.07, 6.22, 10.58], [-0.0, 4.15, 10.58], [2.07, 4.15, 12.05], [-0.0, 4.15, 13.52], [2.07, 6.22, 13.52], [-0.0, 6.22, 14.98], [2.07, 6.22, 16.45], [-0.0, 4.15, 16.45], [2.07, 4.15, 17.92], [-2.09, 4.12, 30.6], [0.04, 6.25, 30.61], [-4.13, 4.14, 30.75], [-2.06, 2.07, 30.75], [2.11, 4.17, 30.55], [-0.02, 2.04, 30.55], [-2.06, 2.07, 28.52], [-4.13, 4.14, 28.52], [0.01, 2.07, 28.46], [2.09, 4.15, 28.46], [-2.07, 6.23, 28.39], [0.02, 4.14, 28.39], [2.08, 4.13, 26.35], [0.03, 2.08, 26.35], [0.01, 4.14, 26.25], [-2.06, 6.21, 26.26], [-2.05, 4.15, 26.15], [0.01, 6.21, 26.15], [-2.05, 6.21, 24.14], [0.01, 4.15, 24.14], [0.01, 6.21, 24.03], [-2.06, 4.14, 24.04], [-2.07, 2.08, 23.95], [-4.13, 4.13, 23.94], [-2.06, 4.14, 21.93], [0.03, 6.23, 21.89], [-4.12, 4.14, 21.81], [-2.05, 2.07, 21.84], [2.11, 4.16, 21.77], [0.01, 2.06, 21.79], [-2.03, 2.06, 19.74], [-0.0, 0.05, 19.65], [0.01, 2.09, 19.7], [2.05, 4.13, 19.75], [2.05, 2.05, 19.63], [-0.03, 4.1, 19.44]], "relaxed_positions_A": [[0.0, 0.0, 7.65], [-2.07, 6.22, 7.65], [0.0, 2.07, 9.12], [2.07, 2.07, 10.58], [0.0, 0.0, 10.58], [-2.07, 4.15, 12.05], [0.0, -0.0, 13.56], [-2.08, 6.22, 13.52], [-0.0, 2.07, 15.0], [2.08, 2.05, 16.46], [0.02, -0.01, 16.51], [-2.09, 4.13, 18.07], [0.0, 4.15, 7.65], [-2.07, 2.07, 7.65], [0.0, 6.22, 9.12], [2.07, 6.22, 10.58], [0.0, 4.15, 10.58], [2.07, 4.15, 12.05], [-0.0, 4.15, 13.55], [2.08, 6.22, 13.52], [0.0, 6.22, 14.99], [2.07, 6.24, 16.49], [-0.02, 4.15, 16.48], [2.08, 4.14, 17.83], [-2.09, 4.12, 30.62], [0.04, 6.25, 30.63], [-4.13, 4.15, 30.77], [-2.07, 2.08, 30.77], [2.11, 4.18, 30.57], [-0.02, 2.05, 30.56], [-2.06, 2.07, 28.54], [-4.14, 4.15, 28.54], [0.01, 2.07, 28.48], [2.09, 4.15, 28.48], [-2.07, 6.23, 28.41], [0.02, 4.14, 28.41], [2.08, 4.14, 26.36], [0.03, 2.09, 26.36], [0.01, 4.15, 26.27], [-2.06, 6.22, 26.27], [-2.05, 4.16, 26.17], [0.01, 6.21, 26.17], [-2.05, 6.21, 24.14], [0.01, 4.16, 24.14], [0.02, 6.22, 24.03], [-2.06, 4.15, 24.03], [-2.07, 2.08, 23.93], [-4.12, 4.14, 23.92], [-2.06, 4.14, 21.9], [0.02, 6.23, 21.88], [-4.13, 4.15, 21.79], [-2.06, 2.08, 21.8], [2.11, 4.16, 21.73], [0.0, 2.05, 21.76], [-2.03, 2.07, 19.66], [-0.02, 0.03, 19.62], [0.03, 2.09, 19.68], [2.05, 4.12, 19.69], [2.04, 2.05, 19.46], [0.01, 4.1, 19.4]], "largest_force_eV_per_A": 0.058}, "run_times": ["structure search with the learned potential PET-MAD and D3 (60 atoms): 117 s on 16 vCPUs (AMD EPYC).", "r²SCAN+rVV10 relaxation of a slab in our DFT code, 5 runs (24 to 60 atoms): 65 to 746 s each on 16 vCPUs (AMD EPYC, Intel Xeon).", "r²SCAN+rVV10 single point of a slab in our DFT code, 5 runs (24 to 60 atoms): 39 to 393 s each on 16 vCPUs (AMD EPYC, Intel Xeon)."]}